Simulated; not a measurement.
{"formula": "TaNbB3", "space_group": "Cmcm", "property": "optical response and colour of a metal", "method": {"name": "r²SCAN", "program": "dft", "known_error": "In our tests on 21 metals, its reflectance near 633 nm missed the measured one by 4 percentage points in the median, but by 19 to 28 in copper, TiN and AuAl₂, and in an earlier test by 38 in VN."}, "notes": ["The spectrum is that of independent particles, without local fields or spin–orbit coupling. The free electrons' damping isn't calculated, but taken as 0.1 eV. The transitions between bands are smeared by 0.1 eV, and their lifetimes, which would smooth peaks and dips, are left out.", "A reflectance is a flat surface's at normal incidence, and the colour is that of its mirror reflection in daylight. They and ε are means over polarisations. The film is free-standing and has that mean ε, and the sunlight is AM1.5G. The sphere is far smaller than the wavelength, and a value for a range is a mean over photon energy.", "The lowest plasmon is taken as the first energy at which ε₁ rises through zero with an ε₂ under 2, or under 5 if that zero is sharp. The strongest peak of energy loss can lie far higher. Over 8 eV ε₁ often grazes zero, so the plasmon can be many eV wide, and another zero could have counted. Its energy hasn't been tested against measurement."], "structure": {"cell": {"a": 3.303, "b": 19.421, "c": 3.122}, "sites": [["Ta", "4c", 0, 0.2028, 0.25], ["Nb", "4c", 0, 0.9309, 0.25], ["B", "4c", 0, 0.3335, 0.25], ["B", "4c", 0, 0.5231, 0.25], ["B", "4c", 0, 0.6159, 0.25]], "relaxed_in": "r²SCAN", "starting_structure": "a calculated one, made by putting other elements into a structure from the Materials Project or the Crystallography Open Database and relaxing it with the learned potential PET-OMat"}, "values": {"unscreened_plasma_energy_of_free_electrons_eV": 5.81, "least_unscreened_plasma_energy_over_polarisations_eV": 4.95, "polarisation_of_plasmon_and_onset": "along c", "lowest_plasmon_eV": 23.55, "interband_onset_eV": null, "reflectance_percent": {"450 nm": 50, "550 nm": 54, "633 nm": 59, "650 nm": 60}, "permittivity_at_633_nm": {"ε1": -5.4, "ε2": 19}, "interband_ε2": {"0.5 eV": 86, "0.75 eV": 59, "1 eV": 46, "1.25 eV": 28, "1.5 eV": 22, "2 eV": 18, "3 eV": 14, "5 eV": 11}, "plasmonic_quality_−ε1/ε2_at_633_nm": 0.28, "colour_CIELAB": {"L*": 79, "a*": 2, "b*": 4, "C*": 4}, "sunlight_absorbed_by_an_opaque_piece_percent": 35, "daylight_through_a_10_nm_film_percent": 25, "width_of_hyperbolic_range_eV": 0.0, "absorption_of_a_small_sphere_in_water_um2_per_um3": {"400 to 700 nm": 16, "700 to 1350 nm": 4.4}, "mean_interband_ε2_from_800_to_2500_nm": 45}, "ground_state": {"method": "r²SCAN", "program": "dft", "energy_above_hull_meV_per_atom": 0, "magnetic_order": "none"}, "notes_on_the_results": {"notes": ["The free electrons' plasma energy is 5.81 eV (5.8 along a, 4.9 along b and 6.5 along c). The plasmon is given for light polarised along c, where the crystal conducts best. That polarisation's ε₁ first rises through zero at 2.83 eV, but with an ε₂ of 12 that is too damped to count as a plasmon. The lowest zero that is sharp, or has little loss, is the plasmon at 23.55 eV.", "For light polarised along c, the ε₂ of the transitions between bands is already over 1 at 0.3 eV, the lowest energy that is looked at, so no onset is given. A clear window, in which it stays under 1 just above the plasmon, is looked for only where the plasmon lies under 5 eV.", "At 633 nm, depending on the polarisation, it reflects 58% along a, 60% along b and 59% along c, a contrast of 2 points.", "The absorption of a small sphere of it in water has no strong, clear peak between 0.5 and 5 eV, but rises to 40 μm² per μm³ by 5 eV. The sphere's plasmon needs ε₁ near −3.5 and a small ε₂.", "From 5.77 eV to 7.54 eV, ε₁ is negative for one polarisation and positive for another, and that is the widest of several such stretches. But to count as hyperbolic it has to be larger in size than ε₂ in both, and no such range is 0.05 eV wide. Within that stretch it comes nearest at 6.39 eV, where ε is −1.4 + 11i along a, 1.3 + 9.5i along b and 1.3 + 9.9i along c."]}, "run_times": {"this_property": ["r²SCAN single point with independent-particle optics (10 atoms, 630 k-points, 55 empty bands, k·p interpolation between the k-points): 26 min on 4 vCPUs (AMD EPYC)."]}}